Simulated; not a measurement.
{"formula": "Be3AlH9", "space_group": "Cc", "property": "refractive index and optical absorption", "method": {"name": "r²SCAN by independent particles, moved to HSE06's gap, without excitons, local fields, phonons or spin–orbit coupling", "program": "dft", "known_error": "In our tests on 54 crystals with direct gaps over 1.2 eV, it missed the refractive index measured below the gap by 3% on average, while Abbe numbers were about a quarter too high, and absorption near the edge was often only half the measured."}, "notes": ["Coordinates of k are in the reciprocal axes of the conventional cell.", "The remaining notes are on the crystal's structure and ground state.", "The gap in r²SCAN is typically 20 to 30% too narrow, by our tests."], "values": {"refractive_index_at_long_wavelengths": 1.75, "electronic_permittivity": 3.06, "refractive_index_at_589_nm": 1.78, "refractive_index_at_589_nm_by_polarisation": {"at 63° from a": 1.77, "along b": 1.79, "at 26° from c": 1.79}, "birefringence_at_long_wavelengths": 0.017, "birefringence_at_589_nm": 0.018, "abbe_number": 35, "onset_of_direct_absorption_at_1_per_μm_eV": 6.14, "onset_above_band_gap_eV": 0.84, "onset_of_direct_absorption_at_10_per_μm_eV": 6.56, "direct_absorption_at_589_nm_per_μm": 0, "efficiency_of_an_ideal_solar_cell_0.5_μm_thick_by_direct_absorption_percent": 0.0}, "structure": {"cell": {"a": 11.577, "b": 5.717, "c": 8.317, "beta": 127}, "sites": [["Be", "4a", 0, 0.063, 0], ["Be", "4a", 0.0967, 0.3827, 0.9058], ["Be", "4a", 0.3837, 0.0873, 0.5691], ["Al", "4a", 0.237, 0.264, 0.732], ["H", "4a", 0.0848, 0.1104, 0.6462], ["H", "4a", 0.0927, 0.1495, 0.9571], ["H", "4a", 0.1219, 0.4643, 0.5572], ["H", "4a", 0.2173, 0.3921, 0.9006], ["H", "4a", 0.2624, 0.1583, 0.5627], ["H", "4a", 0.3355, 0.0339, 0.8881], ["H", "4a", 0.379, 0.4518, 0.8235], ["H", "4a", 0.4591, 0.0811, 0.2225], ["H", "4a", 0.468, 0.2891, 0.606]], "relaxed_in": "r²SCAN", "starting_structure": "a calculated one from the Alexandria database"}, "ground_state": {"method": "r²SCAN", "program": "dft", "energy_above_hull_meV_per_atom": 30, "magnetic_order": "none"}, "notes_on_the_results": {"notes": ["Every transition is moved up by 0.67 eV, which makes the least direct gap 5.41 eV, as in HSE06. The band gap in HSE06 is 5.31 eV, and without phonons nothing is absorbed between the two.", "The transition across r²SCAN's least direct gap, at the zone-boundary point k = (1, 0, 0), is weak: its Kane energy 2|p|²/m is 0.03 eV, as a mean over polarisations. The first transition at that point whose mean Kane energy is 1 eV or more lies 1.47 eV higher.", "Direct absorption that is under 1 per μm, but can still matter in a thick piece, begins at the least direct gap of 5.41 eV.", "Some polarisation reaches 1 per μm at 6.02 eV, and at 6.18 eV all of them do, a spread of 0.16 eV. The first polarisation lies at 8° from c and the last along b, 90° apart.", "Up to 12 eV, the mean ε₂, smoothed by 0.1 eV, has a peak of 8.0 at 8.8 eV.", "The onsets share the error of HSE06's gap. In our tests on crystals other than halides to which it gave 4 to 6 eV, HSE06 missed 14 measured band gaps by 0.4 eV on average, nearly always too narrow, and 28 edges of absorption by as much, either way."]}, "run_times": {"this_property": ["HSE06 single point with band energies (26 atoms, 30 k-points, bands at 6 k-points): 18 s on 16 vCPUs (Intel Xeon).", "r²SCAN single point with independent-particle optics (26 atoms, 75 k-points, 76 bands, k·p interpolation between the k-points): 57 s on 4 vCPUs (Intel Xeon).", "r²SCAN single point with independent-particle optics (26 atoms, 75 k-points, 1 k-point for the optics, 41 empty bands): 23 s on 4 vCPUs (Intel Xeon).", "Together these used 10 vCPU-minutes."]}}